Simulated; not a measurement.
{"formula": "LiCuO", "space_group": "I4/mmm", "property": "point defect", "of": {"defect": "interstitial Cu"}, "method": {"name": "r²SCAN supercell at one k-point, searched from several starting structures in PBEsol, relaxed in VASP, given its energies by single points in our DFT code, corrected for its size, and set against HSE06's band edges", "program": "VASP 6.6.1 for the supercells' structures, with our DFT code for their energies, our DFT code for the band edges and the permittivity, and pydefect 0.10.1 for the correction", "known_error": "This sort of defect wasn't checked systematically, but donors' levels deeper than 0.1 eV were 0.4 eV from measured ones on average, and anion vacancies' 0.6 eV; formation energies were 0.5 eV off for Schottky and Frenkel pairs, nearly all in halides, and a like calculation of neutral oxygen vacancies was 0.8 eV off. All those tests but the oxygen vacancies' had VASP's energies for the supercells, and not our DFT code's. The cells weren't relaxed again in our DFT code, which would usually change the energies only slightly. A capture's relaxation and emission peak are more sensitive to that."}, "notes": ["Charges from +3 to −1 were calculated, in a supercell of 96 atoms whose images lie 11.4 Å apart. There, at one mean-value k-point, away from Γ, VASP relaxed six defect structures with PBEsol, and then, with r²SCAN, the best at each charge that the defect held. A relaxation stops, often at its first step in the second functional, once it is predicted to gain under 4 meV more in the first or 8 meV in the second, and that gain is counted. One that runs out of steps may have up to 50 meV left. The size correction (after Kumagai and Oba) uses a static permittivity of 6.4 to 8.6 by axis.", "Where Cu has a partly filled d or f shell, its levels are less sure, since r²SCAN misplaces such a shell.", "Each charge's spin was chosen at a k-point that splits degenerate levels, and in PBEsol unless another came close there, so a higher one may be the true one. Only its likeliest places were calculated, so a lower one may have been missed. Only the nearest neighbours are listed, so longer bonds may be left out.", "The remaining notes are on the crystal's structure and ground state.", "r²SCAN puts Cu's and Ag's filled d levels too high, so such a compound's gap is typically 0.8 to 1.5 eV too narrow, and can close."], "structure": {"cell": {"a": 8.394, "c": 3.824}, "sites": [["Li", "8i", 0.3518, 0, 0], ["Cu", "8h", 0.3412, 0.3412, 0], ["O", "8j", 0.1904, 0.5, 0]], "relaxed_in": "r²SCAN", "starting_structure": "a measured one from the Crystallography Open Database"}, "values": {"host_band_gap_eV": 2.29, "stable_charges": [1, 0, -1], "transition_levels": [{"charges": "+1/0", "above_valence_band_eV": 1.22, "below_conduction_band_eV": 1.07}, {"charges": "0/-1", "above_valence_band_eV": 1.83, "below_conduction_band_eV": 0.47}], "formation_energy_with_fermi_level_at_valence_band_top_eV": {"+1": -0.12, "0": 1.1, "-1": 2.93}, "formation_energy_with_fermi_level_in_mid_gap_eV": 1.02, "growth_for_these_energies": {"favours_the_defect": "most", "chemical_potentials_from_elements_at_0_K_eV": {"Cu": 0.0}, "in_equilibrium_with": ["elemental Cu"]}, "opposite_growth": {"chemical_potentials_from_elements_at_0_K_eV": {"Cu": -0.04}, "in_equilibrium_with": ["solid Li₂CuO₂ from the Materials Project"], "adds_to_formation_energy_eV": 0.04}, "unpaired_electrons": {"+1": 0, "0": 1, "-1": 0}, "capture_of_a_carrier": {"charge_before": 0, "captures": "hole", "zero_phonon_line_eV": 1.22, "relaxation_energy_eV": 0.19, "mean_phonon_energy_meV": 60, "huang_rhys_factor": null, "classical_barrier_to_nonradiative_capture_eV": null, "emission_peak_if_radiative_eV": 1.03, "emission_width_at_300_K_eV": 0.28}}, "ground_state": {"method": "r²SCAN", "program": "our DFT code", "energy_above_hull_meV_per_atom": 0, "magnetic_order": "none"}, "notes_on_the_results": {"notes": ["Aligned by the mean electrostatic potential, HSE06's valence-band top lies 0.66 eV below r²SCAN's, and its conduction-band bottom 0.11 eV above r²SCAN's, whose gap is 1.52 eV with the supercell's settings. Unless it is said below, a deep level stays put while those edges move, so its depth changes by that edge's shift.", "The formation energies and levels are from single points in our DFT code with r²SCAN, at the same k-point, on the structures that VASP relaxed: the perfect cell's and the defect's at charges of +1, 0 and −1. The elements' energies are our DFT code's too, as the chemical potentials are. The structures, the spins, the orbitals that decide which states count and the relaxation that follows a capture are VASP's. So are r²SCAN's own gap and band edges above.", "At a charge of +1, it has 8 Cu at 2.58 Å and 4 Li at 3.02 Å. At a charge of 0, with one unpaired electron, it has 8 Cu at 2.61 Å and 4 Li at 2.96 Å. At a charge of −1, it has 8 Cu at 2.64 Å and 4 Li at 2.88 Å.", "At a charge of 0 the defect can capture a hole from the valence-band top, which frees 1.22 eV. The atoms then move, by 1.1 amu^½ Å in mass-weighted distance, and give 0.19 eV to phonons, so the emission peaks at 1.03 eV. Of that relaxation, 0.11 eV is the correction for the cell's size, mostly for the ions' polarisation beyond it. The motion and its forces are only those within the cell. By the forces that set off that motion, the phonons' mean energy is 60 meV. That makes the band 0.25 eV wide at half its height in the cold, and 0.28 eV at 300 K. The classical barrier to capture and the Huang–Rhys factor are too sensitive to the small forces that were left on the initial structure to be given. Any error in HSE06's gap passes into these energies. Stiff modes rule the phonons' mean energy, so a Huang–Rhys factor made from it would be a lower bound. This isn't the light of a transition within Cu's own d or f shells, which wasn't calculated. In our tests in GaN, this method's emission peaks were 0.15 to 0.9 eV too low.", "O₂ is taken as no richer than at 1000 K and 1 bar, and all else is at 0 K. With the Fermi level less than 0.12 eV above the valence-band top its energy is below zero, so it would form until it had pushed the Fermi level back."]}, "run_times": {"this_property": ["Our DFT code, r²SCAN single point (12 atoms, 81 k-points): 9 s on 4 vCPUs (AMD EPYC).", "Our DFT code, HSE06 single point with band energies (12 atoms, 192 k-points, bands at 2 k-points): 51 s on 16 vCPUs (AMD EPYC).", "Our DFT code, r²SCAN single point with band energies (12 atoms, 192 k-points, bands at 4 k-points): 8 s on 4 vCPUs (AMD EPYC).", "Our DFT code, r²SCAN DFPT Γ-point phonons, permittivity and Born charges with their ground state (12 atoms, 160 k-points, further k-points of its own for the field's response): 24 s on 16 vCPUs (AMD EPYC).", "pydefect, finite-size charge corrections, 9 runs: 2 to 4 s each on 4 vCPUs, summing to 24 s.", "Our DFT code, r²SCAN single point, 4 runs (1 k-point): from 45 s (97 atoms, charged cell) to 1.7 min (97 atoms, spin-polarised) on 4 vCPUs (Intel Xeon), summing to 4.5 min.", "Its runs, timed or not, include those on the perfect crystal, and any on an element, but not those behind its hull of competing phases."]}}